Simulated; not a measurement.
{"formula": "ScB2", "space_group": "P6/mmm", "property": "the elastic constants, and the bulk, shear and Young's moduli", "method": {"name": "small strains, starting from the crystal as relaxed in BEEF-vdW", "program": "VASP 6.6.1", "run_in": "BEEF-vdW", "as_run": ["VASP strained the relaxed crystal, in BEEF-vdW."], "in_general": "The cell is strained slightly along each independent direction, its atoms are relaxed, and the elastic constants are read from the stresses, in the ground state's own method and magnetic order. The moduli are Hill's means for a dense polycrystal at 0 K. They say how a perfect crystal gives at first, and nothing of when it yields or breaks. Our DFT code, VASP or ABINIT gives the forces and stresses, and our own scripts fit the constants to them. Outside our DFT code they also relax the atoms, and they correct VASP's stress for its cutoff."}, "notes": ["VASP strained the relaxed crystal, in BEEF-vdW."], "values": {"bulk_modulus_in_GPa": 194, "shear_modulus_in_GPa": 198, "Young's_modulus_in_GPa": 442}, "structure": {"cell": {"a": 3.139, "c": 3.52}, "sites": [["Sc", "1a", 0, 0, 0], ["B", "2d", "1/3", "2/3", 0.5]], "relaxed_in": "BEEF-vdW", "starting_structure": "a measured one from the Crystallography Open Database"}, "notes_on_the_results": {"notes": ["Elastic constants in GPa (atoms relaxed under strains of about 2%, x along a and y in the plane of a and b): C₁₁ = 500, C₁₂ = 49.3, C₁₃ = 69.8, C₃₃ = 374, C₄₄ = 187.", "A polycrystal, by Hill's mean: bulk modulus 194 GPa, shear modulus 198 GPa, Young's modulus 442 GPa, Poisson's ratio 0.12."]}, "run_times": {"this_calculation": ["The learned potential PET-OMat, finite-difference Hessian to precondition DFT's relaxation, 4 runs (3 atoms): 1 to 12 s each on 4 vCPUs (AMD EPYC), summing to 26 s.", "VASP, BEEF-vdW relaxation in a fixed cell for the elastic constants, 4 runs (3 atoms, 11,109 k-points): from 62 s (1 step) to 3.7 min (2 steps) on 16 vCPUs, summing to 9.2 min.", "Together these used 2.5 vCPU-hours."]}}